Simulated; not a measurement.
{"formula": "Ca4MgZn3", "space_group": "R-3m", "property": "relaxed structure and formation energy", "method": {"name": "r²SCAN", "program": "dft", "known_error": "On alloys and other crystals with few anions or none in our tests, it missed measured formation enthalpies by 0.05 eV per atom and volumes by 1.5% on average. Its competing phases and elements may have used any of our builds. Put on one zero, their energies agreed within 0.13 meV per atom in nine of ten, but about one magnetic run in fifty ended in another state."}, "notes": ["A learned potential took the relaxation's first steps, and DFT finished it. No distortion of lower symmetry was looked for, except any that an order of spins or orbitals brings, so the crystal may be unstable against one.", "The hull is built from a list of measured and predicted phases of these elements, in the same method. Most of those were relaxed by a learned potential and then loosely by DFT, which in a few left the potential's cell as it was.", "The states at the Fermi level are averaged over about 0.1 eV.", "A label such as Ca1 counts that element's sites, in the structure's order.", "The formation energy is relative to fcc Ca, hcp Mg and hcp Zn.", "Our list of phases has no other structure of this formula, so none was compared."], "structure": {"cell": {"a": 5.27, "c": 25.883}, "sites": [["Ca", "6c", 0, 0, 0.1302], ["Ca", "6c", 0, 0, 0.3809], ["Mg", "3a", 0, 0, 0], ["Zn", "3b", 0, 0, 0.5], ["Zn", "6c", 0, 0, 0.2557]], "relaxed_in": "r²SCAN", "before_relaxation": {"source": "a calculated one from the Alexandria database", "space_group": "R-3m", "cell": {"a": 5.308, "c": 25.921}, "sites": [["Ca", "6c", 0, 0, 0.1297], ["Ca", "6c", 0, 0, 0.3802], ["Mg", "3a", 0, 0, 0], ["Zn", "3b", 0, 0, 0.5], ["Zn", "6c", 0, 0, 0.255]]}}, "values": {"formation_energy_eV_per_atom": -0.177, "energy_above_hull_meV_per_atom": 37, "cohesive_energy_eV_per_atom": 1.98, "band_gap_eV": 0.0, "states_at_fermi_level_per_eV_per_atom": 0.69, "unenhanced_sommerfeld_coefficient_mJ_per_K2_per_mol_of_atoms": 1.62, "density_g_per_cm3": 3.05, "volume_Å3_per_atom": 25.94, "magnetic_order": "none", "dimensions_of_bonding": 3, "is_polar": false, "nearest_neighbours_Å": {"Ca–Zn": 3.08, "Ca–Mg": 3.28}, "neighbours": {"Ca1": "7 Zn (3 at 3.19, 1 at 3.25 and 3 at 3.33 Å), 1 Mg at 3.37 Å and 6 Ca (3 at 3.58 and 3 at 3.72 Å)", "Ca2": "5 Zn (1 at 3.08, 3 at 3.14 and 1 at 3.24 Å), 3 Mg at 3.28 Å and 3 Ca at 3.72 Å", "Mg": "8 Ca (6 at 3.28 and 2 at 3.37 Å)", "Zn1": "8 Ca (2 at 3.08 and 6 at 3.19 Å) [cube]", "Zn2": "8 Ca at 3.14 to 3.33 Å"}, "shortest_distances_of_other_pairs_Å": {"Mg–Zn": 3.65, "Zn–Zn": 3.82}, "lowest_mixture_of_other_formulas": [{"formula": "CaZn", "space_group": "Pnma", "share_of_atoms": 0.562, "formation_energy_eV_per_atom": -0.252, "structure_is_by_analogy": true}, {"formula": "Ca5Zn3", "space_group": "I4/mcm", "share_of_atoms": 0.25, "formation_energy_eV_per_atom": -0.191, "structure_is_from": "the Materials Project"}, {"formula": "CaMg2", "space_group": "P6_3/mmc", "share_of_atoms": 0.188, "formation_energy_eV_per_atom": -0.131, "structure_is_from": "the Materials Project"}], "energy_above_that_mixture_meV_per_atom": 37}, "notes_on_the_results": {"notes": ["The relaxed crystal is itself among the listed phases, one from Alexandria.", "No lower state came from starting with parallel spins."]}, "run_times": {"relaxation_and_ground_state": ["The learned potential PET-MAD, first guess at the structure, which DFT may not use (8 atoms): 11 s on 4 vCPUs (AMD EPYC).", "r²SCAN single point, 5 runs (8 atoms): from 8 s (196 k-points, light settings) to 15 s (500 k-points) on 4 vCPUs (AMD EPYC), summing to 61 s.", "r²SCAN relaxation (8 atoms, 196 k-points, 4 steps): 16 s on 4 vCPUs (AMD EPYC).", "r²SCAN single point with band energies (8 atoms, 256 k-points, bands at 150 k-points): 6 s on 16 vCPUs (AMD EPYC).", "Together these used 7.5 vCPU-minutes."]}}